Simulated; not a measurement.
{"formula": "C26H10N4S4", "space_group": "P-1", "property": "orbital make-up of the electronic states", "method": {"name": "r²SCAN+rVV10, with Löwdin's projections of the states", "program": "our DFT code", "known_error": "In our tests on 61 crystals, our DFT code and VASP agreed within 0.05 eV on a centre and 1 point on a share nine times in ten, but another choice of orbitals often changes a share by 10 to 60% of itself, and typically moves a centre by 0.1 eV, or by 0.3 for an early metal's d and 0.7 for a metal's p."}, "notes": ["Our DFT code projects the states on free atoms' orbitals, made orthogonal by Löwdin's method, and our own script averages over energy, so counts and shares are approximate.", "A shell's centre is the mean energy of the middle 80% of its filled states, over all its element's atoms, and its marks are the means around their 10% and 90% points. Its count includes its share of the bonds, so a formally empty shell has one too.", "Energies are from the valence-band top, and states are counted down to −12 eV. A shell may have gaps between its marks, so its centre is a mean and needn't be a level. Weight in a distant band can pull a mark far out, and the centre too.", "The shares of the highest filled and the lowest empty state are means over any states that are degenerate with them. Those within 0.3 eV can differ, since a flatter band nearby can outweigh that state.", "The rest of the states lies in shells that aren't named, such as most elements' outer s, or in no orbital, as between the atoms."], "caution": "Some of these results are doubtful; see the notes after them.", "structure": {"cell": {"a": 7.468, "b": 7.75, "c": 9.176, "alpha": 101.64, "beta": 99.27, "gamma": 96.9}, "sites": [["C", "2i", 0.0371, 0.0307, 0.3634], ["C", "2i", 0.0634, 0.5164, 0.3664], ["C", "2i", 0.1141, 0.4433, 0.6129], ["C", "2i", 0.1347, 0.9405, 0.5926], ["C", "2i", 0.1647, 0.8616, 0.8304], ["C", "2i", 0.1709, 0.9709, 0.4542], ["C", "2i", 0.1733, 0.3712, 0.8636], ["C", "2i", 0.1733, 0.462, 0.4754], ["C", "2i", 0.2265, 0.3866, 0.7252], ["C", "2i", 0.2456, 0.8804, 0.7064], ["C", "2i", 0.2773, 0.8008, 0.9418], ["C", "2i", 0.4009, 0.3408, 0.7093], ["C", "2i", 0.4425, 0.7748, 0.9005], ["H", "2i", 0.1097, 0.5292, 0.2625], ["H", "2i", 0.2405, 0.7746, 0.0453], ["H", "2i", 0.2988, 0.9449, 0.4194], ["H", "2i", 0.3076, 0.4322, 0.4586], ["H", "2i", 0.4429, 0.2692, 0.0374], ["N", "2i", 0.1347, 0.3583, 0.9788], ["N", "2i", 0.4561, 0.6995, 0.3006], ["S", "2i", 0.0543, 0.0814, 0.1885], ["S", "2i", 0.4624, 0.8237, 0.7285]], "relaxed_in": "r²SCAN+rVV10", "starting_structure": "a measured one from the Crystallography Open Database"}, "values": {"filled_shells": {"C 2p": {"electrons_per_atom": 2.7, "centre_eV": -5.5, "lower_mark_eV": -10.1, "upper_mark_eV": -1.7}, "H 1s": {"electrons_per_atom": 0.7, "centre_eV": -6.67, "lower_mark_eV": -10.2, "upper_mark_eV": -4.0}, "N 2p": {"electrons_per_atom": 3.5, "centre_eV": -4.1, "lower_mark_eV": -5.1, "upper_mark_eV": -2.6}, "S 3p": {"electrons_per_atom": 3.8, "centre_eV": -3.85, "lower_mark_eV": -7.7, "upper_mark_eV": -0.8}}, "shares_within_0.3_eV_of_the_valence_band_top_percent": {"C 2p": 63, "S 3p": 33, "N 2p": 3, "the rest": 1}, "shares_within_0.3_eV_of_the_conduction_band_bottom_percent": {"C 2p": 75, "N 2p": 23, "S 3p": 1, "the rest": 1}, "shares_of_the_highest_filled_state_percent": {"C 2p": 51, "S 3p": 45, "N 2p": 3, "the rest": 1}, "shares_of_the_lowest_empty_state_percent": {"C 2p": 72, "N 2p": 26, "the rest": 2}}, "ground_state": {"method": "r²SCAN+rVV10", "program": "our DFT code", "energy_above_hull_meV_per_atom": 326, "magnetic_order": "none"}, "notes_on_the_results": {"notes": ["What a shell has below the lowest energy that is counted, as in the 2s bands of N, O and F, is left out, so its count can be short. That limit may run through a band here, so the marks and centres of C 2p and H 1s may depend on it.", "The remaining notes are on the crystal's structure and ground state.", "Its volume ends 6% smaller than in the measured structure from which it began. The calculation leaves out thermal and zero-point expansion.", "In our tests on crystals of molecules, so narrow a gap in r²SCAN+rVV10 was typically 25 to 40% narrower than HSE06's, which may itself be too narrow."]}, "run_times": {"this_property": ["Our DFT code, r²SCAN+rVV10 single point with density of states (44 atoms, 4×4×4 k-mesh, 448-point k-mesh for the density of states): 2.1 min on 16 vCPUs (AMD EPYC)."]}}